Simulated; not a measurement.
{"molecule": "Zr(NMe2)(OH)", "what": "How (dimethylamido)(hydroxo)zirconium ionises, takes up an electron and breaks into ions, in the gas", "formula": "C2H7NOZr", "ligands": {"NMe2": "dimethylamido", "OH": "hydroxo"}, "about": "Each species is calculated as one molecule in vacuum, in its lowest form found. Molecules are chosen to fill series, and some have never been made.", "series": ["The ions of M(NMe2)(OH), in the gas", "The ions of Zr(OH)X, in the gas", "The ions of Zr(NMe2)X, in the gas", "The ions of Zr(NMe2)ₙ(OH), in the gas", "The ions of Zr(NMe2)₂₋ₙ(OH)ₙ, in the gas", "The ions of Zr(NMe2)(OH)ₙ, in the gas", "Ions by the loss of NMe2 from M(NMe2)(OH), in the gas", "Ions by the loss of X from Zr(OH)X, in the gas", "Ions by the loss of NMe2 from Zr(NMe2)X, in the gas", "Ions by the loss of NMe2 from Zr(NMe2)(OH)ₙ, in the gas", "Ions by the loss of OH from M(NMe2)(OH), in the gas", "Ions by the loss of OH from Zr(OH)X, in the gas", "Ions by the loss of X from Zr(NMe2)X, in the gas", "Ions by the loss of OH from Zr(NMe2)ₙ(OH), in the gas", "Ions by the loss of OH from Zr(NMe2)(OH)ₙ, in the gas"], "method": {"program": "PySCF 2.15.1, with density fitting. Our own code converges most of its orbitals, by direct minimisation, moves the atoms, and does some of its sums in a faster order.", "structures": "Relaxed in ωB97X-D3(BJ) and def2-TZVP (def2-SVP on C and H past 12 atoms), with core potentials beyond Kr, and with diffuse s and p functions for an anion. Differences of its forces gave the harmonic vibrations. Hirshfeld's charges and spins rest on spherical, spin-restricted Hartree–Fock atoms in their ground configurations, with fractional fillings.", "search": "A neutral's shapes, conformers and spins were searched with the learned potential OrbMol-v2, and then with DFT. Each ion was relaxed in its likely spins, first in def2-SVP, from the neutral's structure, from forms that the potential proposed and, with up to 8 atoms, from stretched and bent ones. NMe2⁺ also started with a hydrogen moved on to the radical's N, O or S. An ion is given in the lowest form that any start reached, even if its bonds changed. Other isomers weren't searched for, and may lie lower.", "energies": "Differences of single points on those structures, with all electrons and scalar relativity (X2C), in x2c-TZVPPall with diffuse s, p and d functions (on H, x2c-TZVPall with a diffuse s). Each electronic state is the lowest found in ωB97X-D3(BJ), and the other methods start from it. Open shells are unrestricted, and so is a singlet where that was found to lower it. The main method is ωB97M-V, whose VV10 term is added after convergence, and B2GP-PLYP is a double hybrid. Each species has the spin that is lowest in ωB97M-V, unless all three other functionals put another lower. PBE0, and r²SCAN more so, tend to spread a hole or an extra electron too widely, which makes such ions too stable. An anion counts only if it holds its electron, in ωB97M-V and at its own structure, since the energy of one that doesn't depends on the basis.", "CCSD(T)": "On BHandHLYP's determinant of the same state, in x2c-QZVPPall with diffuse s to f functions (on H, x2c-TZVPPall with diffuse s and p). The empty orbitals are cut to the natural ones with fillings over about 10⁻⁴, and MP2 adds the rest. The valence is correlated, with the outer core of groups 1 to 12 and the filled d shell of groups 13 and 14. It isn't extrapolated to a complete basis.", "shared_terms": "Every method's value includes the same spin–orbit shift, from two-component X2C with Boettger's screening, in a split-valence basis, with 30% exact and 70% non-collinear Slater exchange, whose spin part is scaled where a transition metal's spin would otherwise change. In tests that scaling itself lowered a state by up to 0.14 eV (2% of an ionisation energy), and which states had it isn't recorded. The shift can also miss much of a degenerate level's lowering, which matters most in small radicals of heavy metals. Adiabatic values and thresholds are for 0 K, with the same unscaled zero-point energies. Vertical ones have none. An affinity is positive where the anion lies below the neutral.", "neutrals_whose_search_was_refined_in_PBE0-D3(BJ)_in_dft": ["Zr(OH)", "NMe2", "Zr(NMe2)", "OH"]}, "checks_against_measurements": ["On 24 measured vertical ionisation energies of transition metals' compounds (d⁰ and d¹⁰ halides and oxides, metallocenes and two carbonyls), ωB97M-V is off by a mean of 0.22 eV (2.3%), which passes the limit of 5% that was set beforehand, as do its trends. It had no case like this one, so this counts as unchecked.", "On 23 measured adiabatic ionisation energies of transition metals' compounds (small oxides, carbonyls, Cp compounds and three monofluorides), ωB97M-V is off by a mean of 0.22 eV (2.9%), which passes the limit of 5% that was set beforehand, as do its trends. It had no case like this one, so this counts as unchecked.", "On 36 measured adiabatic electron affinities of transition metals' compounds (mostly oxides and carbonyls, with only two halides), ωB97M-V is off by a mean of 0.20 eV (9.8%), which passes the limit of 12% that was set beforehand, as do its trends. It had no case like this one, so this counts as unchecked.", "On 14 measured vertical detachment energies (two thirds of them of metal halides' closed-shell anions), ωB97M-V is off by a mean of 0.13 eV (2.7%), but that is too few to judge. It gave no value for 1 more. Its mean signed error is -2.0%, and its largest is 0.22 eV. Its differences between related molecules are 17% off, and 5 of the 5 that are clearly not zero have the right sign. The other methods' mean errors are PBE0-D3(BJ) 11.1% on 14, r²SCAN-D4 15.0% on 14, B2GP-PLYP-D3(BJ) 5.4% on 14, CCSD(T) 1.2% on 14.", "On 16 measured thresholds of dissociative ionisation (of halomethanes, three hydrides and three carbonyls), ωB97M-V is off by a mean of 0.25 eV (2.1%), which passes the limit of 3% that was set beforehand, as do its trends. It had no case like this one, so this counts as unchecked.", "Vertical affinities and the other thresholds have no check of their own."], "check_of_the_search": "120 of these molecules, of up to 25 atoms, were drawn at random and calculated again from other starts, with twice the search. Of 63 main-group ones, 59 kept their ionisation energies and adiabatic affinity within 0.05 eV (about 0.5% of an ionisation energy), and in 1 a value changed by over 0.2 eV or only one search found the ion. Of 57 with a transition metal, 54 kept their ionisation energies and adiabatic affinity within 0.05 eV (about 0.5% of an ionisation energy), and in none a value changed by over 0.2 eV or only one search found the ion.", "check_in_a_second_code": "Psi4 1.11 repeated ωB97M-V's single points for 56 small molecules drawn at random, from its own first guess and with no search for the electronic state. Of 99 adiabatic ionisation energies and affinities, 88 agree within 0.02 eV (about 0.2% of an ionisation energy, or 1% of an affinity), and 9 differ by over 0.1 eV. In 8 of those Psi4's total energies are the higher, as they would be if it stopped in a higher state. The median difference is 0.3 meV. ", "doubts": ["Some of these results are doubtful; see the notes after them."], "ionisation": {"vertical_ionisation_energy": {"eV": {"ωB97M-V": 5.91, "PBE0-D3(BJ)": 5.86, "r²SCAN-D4": 5.83, "B2GP-PLYP-D3(BJ)": 5.88, "CCSD(T)": 6.02}, "agreement": "They agree on its sign, and span 0.19 eV (3% of ωB97M-V's).", "of_which_eV": {"spin–orbit": 0.02}}, "adiabatic_ionisation_energy": {"eV": {"ωB97M-V": 5.66, "PBE0-D3(BJ)": 5.58, "r²SCAN-D4": 5.55, "B2GP-PLYP-D3(BJ)": 5.56, "CCSD(T)": 5.69}, "agreement": "They agree on its sign, and span 0.14 eV (2% of ωB97M-V's).", "of_which_eV": {"zero-point": 0.02, "spin–orbit": 0.02}}, "the_ion's_relaxation_from_the_neutral's_structure_in_ωB97M-V_eV": -0.28, "the_orbital_that_is_emptied_in_ωB97M-V": {"percent_on": {"Zr 5s": 53, "Zr 4d": 37, "beyond the free atoms' filled and partly filled shells": 7}, "rms_radius_Å": 1.9, "note": "One of the two states is a broken-symmetry singlet, which can make this orbital too local.", "without_that_electron_it_is_a": "doublet"}}, "attachment": {"vertical_electron_affinity": {"eV": {"ωB97M-V": 0.27, "PBE0-D3(BJ)": 0.29, "r²SCAN-D4": 0.27, "B2GP-PLYP-D3(BJ)": 0.27, "CCSD(T)": 0.4}, "agreement": "They agree on its sign, and span 0.13 eV (48% of ωB97M-V's).", "of_which_eV": {"spin–orbit": -0.02}}, "adiabatic_electron_affinity": {"eV": {"ωB97M-V": 0.47, "PBE0-D3(BJ)": 0.45, "r²SCAN-D4": 0.4, "B2GP-PLYP-D3(BJ)": 0.48, "CCSD(T)": 0.57}, "agreement": "They agree on its sign, and span 0.17 eV (36% of ωB97M-V's).", "of_which_eV": {"zero-point": 0.05, "spin–orbit": -0.02}}, "anion's_vertical_detachment_energy": {"eV": {"ωB97M-V": 0.61, "PBE0-D3(BJ)": 0.44, "r²SCAN-D4": 0.37, "B2GP-PLYP-D3(BJ)": 0.52, "CCSD(T)": 0.7}, "agreement": "They agree on its sign, and span 0.33 eV (54% of ωB97M-V's).", "of_which_eV": {"spin–orbit": 0.0}}, "the_ion's_relaxation_from_the_neutral's_structure_in_ωB97M-V_eV": -0.15, "the_extra_electron's_orbital_in_the_relaxed_anion_in_ωB97M-V": {"percent_on": {"Zr 5s": 65, "Zr 4d": 22, "beyond the free atoms' filled and partly filled shells": 11}, "rms_radius_Å": 2.8, "without_that_electron_it_is_a": "triplet"}}, "breaking": {"a_threshold_is": "The least energy that an electron has to bring, for two parts at rest in their lowest forms. An ion can appear later than that, since no barrier or rate of breaking is calculated, and attachment happens only at the molecule's resonances, which aren't calculated either. A negative threshold means that the step gives out energy. To break a bond into neutrals or an ion pair, an electron usually has to excite the molecule first, which can take several eV more than the energy given. Only the breaks that are listed were calculated, and another, such as one within a ligand or the loss of H2 or HX, may need less.", "breaks": [{"parts": [{"species": "Zr(OH)", "name": "hydroxozirconium", "spins": {"Zr(OH)": "doublet", "Zr(OH)⁺": "triplet", "Zr(OH)⁻": "triplet"}, "in_ωB97M-V_eV": {"adiabatic ionisation energy": 6.21, "adiabatic electron affinity": 0.44}}, {"species": "NMe2", "name": "dimethylaminyl radical", "spins": {"NMe2": "doublet", "NMe2⁺": "singlet", "NMe2⁻": "singlet"}, "in_ωB97M-V_eV": {"adiabatic ionisation energy, to NMe2⁺ (rearranged)": 5.76, "adiabatic electron affinity": 0.47}, "notes": ["NMe2⁺ has 1 stretched or broken C–H bond (1.97 Å) and 1 new N–H contact at a bonding distance (1.02 Å).", "In the search's def2-SVP, the lowest form with the neutral's bonds is a triplet 3.2 eV higher, which may not be a minimum."]}], "thresholds": [{"bond dissociation energy at 0 K": "Zr(NMe2)(OH) → Zr(OH) + NMe2", "eV": {"ωB97M-V": 3.67, "PBE0-D3(BJ)": 3.81, "r²SCAN-D4": 3.73, "B2GP-PLYP-D3(BJ)": 3.82, "CCSD(T)": 3.73}, "agreement": "They agree on its sign, and span 0.15 eV (4% of ωB97M-V's).", "of_which_eV": {"zero-point": -0.12, "spin–orbit": -0.01}}, {"dissociative ionisation": "e⁻ + Zr(NMe2)(OH) → Zr(OH)⁺ + NMe2 + 2 e⁻", "eV": {"ωB97M-V": 9.88, "PBE0-D3(BJ)": 9.79, "r²SCAN-D4": 9.73, "B2GP-PLYP-D3(BJ)": 9.95, "CCSD(T)": 10.09}, "agreement": "They agree on its sign, and span 0.36 eV (4% of ωB97M-V's).", "of_which_eV": {"zero-point": -0.1, "spin–orbit": 0.02}, "dissociation_energy_of_Zr(NMe2)(OH)⁺_into_these_in_ωB97M-V_eV": 4.23}, {"dissociative ionisation": "e⁻ + Zr(NMe2)(OH) → Zr(OH) + NMe2⁺ (rearranged) + 2 e⁻", "eV": {"ωB97M-V": 9.43, "PBE0-D3(BJ)": 9.69, "r²SCAN-D4": 9.72, "B2GP-PLYP-D3(BJ)": 9.55, "CCSD(T)": 9.47}, "agreement": "They agree on its sign, and span 0.29 eV (3% of ωB97M-V's).", "of_which_eV": {"zero-point": 0.03, "spin–orbit": -0.01}, "dissociation_energy_of_Zr(NMe2)(OH)⁺_into_these_in_ωB97M-V_eV": 3.77}, {"dissociative attachment": "e⁻ + Zr(NMe2)(OH) → Zr(OH)⁻ + NMe2", "eV": {"ωB97M-V": 3.24, "PBE0-D3(BJ)": 3.17, "r²SCAN-D4": 3.12, "B2GP-PLYP-D3(BJ)": 3.45, "CCSD(T)": 3.3}, "agreement": "They agree on its sign, and span 0.33 eV (10% of ωB97M-V's).", "of_which_eV": {"zero-point": -0.15, "spin–orbit": 0.02}, "dissociation_energy_of_Zr(NMe2)(OH)⁻_into_these_in_ωB97M-V_eV": 3.7}, {"dissociative attachment": "e⁻ + Zr(NMe2)(OH) → Zr(OH) + NMe2⁻", "eV": {"ωB97M-V": 3.2, "PBE0-D3(BJ)": 3.41, "r²SCAN-D4": 3.33, "B2GP-PLYP-D3(BJ)": 3.36, "CCSD(T)": 3.22}, "agreement": "They agree on its sign, and span 0.21 eV (7% of ωB97M-V's).", "of_which_eV": {"zero-point": -0.2, "spin–orbit": -0.01}, "dissociation_energy_of_Zr(NMe2)(OH)⁻_into_these_in_ωB97M-V_eV": 3.67}, {"ion pair": "e⁻ + Zr(NMe2)(OH) → Zr(OH)⁻ + NMe2⁺ (rearranged) + e⁻", "eV": {"ωB97M-V": 8.99, "PBE0-D3(BJ)": 9.06, "r²SCAN-D4": 9.12, "B2GP-PLYP-D3(BJ)": 9.18, "CCSD(T)": 9.03}, "agreement": "They agree on its sign, and span 0.19 eV (2% of ωB97M-V's).", "of_which_eV": {"zero-point": 0.0, "spin–orbit": 0.02}}]}, {"parts": [{"species": "Zr(NMe2)", "name": "(dimethylamido)zirconium", "spins": {"Zr(NMe2)": "doublet", "Zr(NMe2)⁺": "triplet", "Zr(NMe2)⁻": "triplet"}, "in_ωB97M-V_eV": {"adiabatic ionisation energy, to Zr(NMe2)⁺ (rearranged)": 5.74, "adiabatic electron affinity": 0.42}, "notes": ["Zr(NMe2)⁺ has 1 new Zr–C contact at a bonding distance (2.59 Å) and 1 new Zr–H contact at a bonding distance (2.32 Å).", "In the search's def2-SVP, the lowest form with the neutral's bonds is a singlet 0.3 eV higher, which may not be a minimum."]}, {"species": "OH", "name": "hydroxyl radical", "spins": {"OH": "doublet", "OH⁺": "triplet", "OH⁻": "singlet"}, "in_ωB97M-V_eV": {"adiabatic ionisation energy": 12.98, "adiabatic electron affinity": 1.7}}], "thresholds": [{"bond dissociation energy at 0 K": "Zr(NMe2)(OH) → Zr(NMe2) + OH", "eV": {"ωB97M-V": 5.43, "PBE0-D3(BJ)": 5.45, "r²SCAN-D4": 5.5, "B2GP-PLYP-D3(BJ)": 5.45, "CCSD(T)": 5.4}, "agreement": "They agree on its sign, and span 0.10 eV (2% of ωB97M-V's).", "of_which_eV": {"zero-point": -0.12, "spin–orbit": -0.01}}, {"dissociative ionisation": "e⁻ + Zr(NMe2)(OH) → Zr(NMe2)⁺ (rearranged) + OH + 2 e⁻", "eV": {"ωB97M-V": 11.17, "PBE0-D3(BJ)": 10.94, "r²SCAN-D4": 10.98, "B2GP-PLYP-D3(BJ)": 11.1, "CCSD(T)": 11.28}, "agreement": "They agree on its sign, and span 0.34 eV (3% of ωB97M-V's).", "of_which_eV": {"zero-point": -0.11, "spin–orbit": 0.02}, "dissociation_energy_of_Zr(NMe2)(OH)⁺_into_these_in_ωB97M-V_eV": 5.52}, {"dissociative ionisation": "e⁻ + Zr(NMe2)(OH) → Zr(NMe2) + OH⁺ + 2 e⁻", "eV": {"ωB97M-V": 18.41, "PBE0-D3(BJ)": 18.4, "r²SCAN-D4": 18.49, "B2GP-PLYP-D3(BJ)": 18.38, "CCSD(T)": 18.33}, "agreement": "They agree on its sign, and span 0.16 eV (1% of ωB97M-V's).", "of_which_eV": {"zero-point": -0.16, "spin–orbit": -0.01}, "dissociation_energy_of_Zr(NMe2)(OH)⁺_into_these_in_ωB97M-V_eV": 12.75}, {"dissociative attachment": "e⁻ + Zr(NMe2)(OH) → Zr(NMe2)⁻ + OH", "eV": {"ωB97M-V": 5.01, "PBE0-D3(BJ)": 4.88, "r²SCAN-D4": 4.91, "B2GP-PLYP-D3(BJ)": 5.11, "CCSD(T)": 4.99}, "agreement": "They agree on its sign, and span 0.23 eV (5% of ωB97M-V's).", "of_which_eV": {"zero-point": -0.16, "spin–orbit": 0.02}, "dissociation_energy_of_Zr(NMe2)(OH)⁻_into_these_in_ωB97M-V_eV": 5.48}, {"dissociative attachment": "e⁻ + Zr(NMe2)(OH) → Zr(NMe2) + OH⁻", "eV": {"ωB97M-V": 3.73, "PBE0-D3(BJ)": 3.87, "r²SCAN-D4": 3.89, "B2GP-PLYP-D3(BJ)": 3.71, "CCSD(T)": 3.62}, "agreement": "They agree on its sign, and span 0.27 eV (7% of ωB97M-V's).", "of_which_eV": {"zero-point": -0.11, "spin–orbit": -0.01}, "dissociation_energy_of_Zr(NMe2)(OH)⁻_into_these_in_ωB97M-V_eV": 4.2}, {"ion pair": "e⁻ + Zr(NMe2)(OH) → Zr(NMe2)⁺ (rearranged) + OH⁻ + e⁻", "eV": {"ωB97M-V": 9.47, "PBE0-D3(BJ)": 9.37, "r²SCAN-D4": 9.37, "B2GP-PLYP-D3(BJ)": 9.36, "CCSD(T)": 9.5}, "agreement": "They agree on its sign, and span 0.14 eV (1% of ωB97M-V's).", "of_which_eV": {"zero-point": -0.11, "spin–orbit": 0.02}}]}], "notes": ["In ωB97M-V the lowest dissociative ionisation here is e⁻ + Zr(NMe2)(OH) → Zr(OH) + NMe2⁺ (rearranged) + 2 e⁻, at 9.43 eV. It's the lowest in the other methods too.", "Of the thresholds given, the lowest whose ion keeps its own bonds is e⁻ + Zr(NMe2)(OH) → Zr(OH)⁺ + NMe2 + 2 e⁻, at 9.88 eV.", "In ωB97M-V the lowest dissociative attachment here is e⁻ + Zr(NMe2)(OH) → Zr(OH) + NMe2⁻, at 3.20 eV. Another is lower in PBE0-D3(BJ) and r²SCAN-D4."]}, "structures": [{"species": "Zr(NMe2)(OH)", "spin": "singlet", "⟨S²⟩_in_ωB97M-V": 0.56, "spins_relaxed": ["singlet", "triplet"], "electronic_energies_of_other_low_spins_over_this_one_eV": {"triplet": {"ωB97M-V": 0.11, "PBE0-D3(BJ)": -0.03, "r²SCAN-D4": -0.05, "B2GP-PLYP-D3(BJ)": 0.02}}, "starts_relaxed": {"by the learned potential": 66, "by DFT": 2}, "in_ωB97X-D3(BJ)": {"parts": [{"part": "Zr", "count": 1, "Hirshfeld_charge_e": 0.36, "Hirshfeld_spin": 0.04}, {"part": "NMe2", "count": 1, "distances_Å": {"Zr–N": 2.007}, "Hirshfeld_charge_e": -0.15, "Hirshfeld_spin": -0.03}, {"part": "OH", "count": 1, "distances_Å": {"Zr–O": 1.922}, "Hirshfeld_charge_e": -0.22, "Hirshfeld_spin": -0.01}], "angles_degrees": {"N–Zr–O": [127]}, "zero_point_energy_eV": 2.569, "atoms_Å": "Zr 0.000 0.000 0.000; C -0.412 0.386 -2.782; N 0.681 0.028 -1.888; C 1.927 -0.205 -2.581; H -0.627 -0.410 -3.506; H -1.347 0.557 -2.217; H -0.205 1.315 -3.329; H 2.708 -0.473 -1.866; H 2.256 0.692 -3.125; H 1.834 -1.022 -3.309; O 0.994 -0.416 1.591; H 1.771 -0.660 2.088"}}, {"species": "Zr(NMe2)(OH)⁺", "spin": "doublet", "⟨S²⟩_in_ωB97M-V": 0.75, "starts_relaxed": {"by the learned potential": 24, "by DFT": 2}, "in_ωB97X-D3(BJ)": {"parts": [{"part": "Zr", "count": 1, "Hirshfeld_charge_e": 0.96, "Hirshfeld_spin": 0.97}, {"part": "NMe2", "count": 1, "distances_Å": {"Zr–N": 1.929}, "Hirshfeld_charge_e": 0.14, "Hirshfeld_spin": 0.01}, {"part": "OH", "count": 1, "distances_Å": {"Zr–O": 1.861}, "Hirshfeld_charge_e": -0.1, "Hirshfeld_spin": 0.01}], "angles_degrees": {"N–Zr–O": [106]}, "zero_point_energy_eV": 2.592, "atoms_Å": "Zr 0.000 0.000 0.000; C -0.206 0.306 -2.643; N 0.875 -0.034 -1.719; C 2.172 -0.270 -2.335; H -0.407 -0.501 -3.353; H -1.165 0.471 -2.096; H -0.008 1.238 -3.180; H 2.899 -0.511 -1.562; H 2.506 0.623 -2.872; H 2.111 -1.104 -3.041; O 1.302 -0.426 1.259; H 2.033 -0.655 1.838"}}, {"species": "Zr(NMe2)(OH)⁻", "spin": "doublet", "⟨S²⟩_in_ωB97M-V": 0.77, "spins_relaxed": ["doublet", "quartet"], "starts_relaxed": {"by the learned potential": 48, "by DFT": 6}, "in_ωB97X-D3(BJ)": {"parts": [{"part": "Zr", "count": 1, "Hirshfeld_charge_e": -0.23, "Hirshfeld_spin": 0.99}, {"part": "NMe2", "count": 1, "distances_Å": {"Zr–N": 2.082}, "Hirshfeld_charge_e": -0.44, "Hirshfeld_spin": 0.01}, {"part": "OH", "count": 1, "distances_Å": {"Zr–O": 1.985}, "Hirshfeld_charge_e": -0.32, "Hirshfeld_spin": 0.0}], "angles_degrees": {"N–Zr–O": [141]}, "zero_point_energy_eV": 2.518, "atoms_Å": "Zr 0.000 0.000 0.000; C -0.465 0.410 -2.907; N 0.602 0.076 -1.992; C 1.850 -0.129 -2.669; H -0.647 -0.388 -3.648; H -1.408 0.561 -2.361; H -0.264 1.344 -3.463; H 2.633 -0.378 -1.946; H 2.178 0.770 -3.223; H 1.796 -0.955 -3.403; O 0.718 -0.365 1.814; H 1.515 -0.596 2.284"}}], "notes_on_the_results": {"doubts": ["The methods disagree on the spin of Zr(NMe2)(OH): the triplet is lower in PBE0-D3(BJ) and r²SCAN-D4, by up to 0.05 eV. The relaxed Zr(NMe2)(OH) is taken as the singlet in every method.", "In ωB97M-V, Zr(NMe2)(OH) is a mixture of spins (⟨S²⟩ is 0.56, against 0.00 for a pure singlet), and no energy is corrected for that.", "In the reference determinant of B2GP-PLYP-D3(BJ), Zr(NMe2)(OH)⁻ is a mixture of spins (⟨S²⟩ is 0.91, against 0.75 for a pure doublet), which makes B2GP-PLYP-D3(BJ) less sure.", "In the reference determinant of B2GP-PLYP-D3(BJ), Zr(OH) is a mixture of spins (⟨S²⟩ is 0.98, against 0.75 for a pure doublet), which makes B2GP-PLYP-D3(BJ) less sure.", "In the reference determinant of B2GP-PLYP-D3(BJ), Zr(OH)⁻ is a mixture of spins (⟨S²⟩ is 2.21, against 2.00 for a pure triplet), which makes B2GP-PLYP-D3(BJ) less sure.", "The methods disagree on the spin of Zr(NMe2): the quartet is lower in r²SCAN-D4, by up to 0.06 eV. The relaxed Zr(NMe2) is taken as the doublet in every method.", "In the reference determinant of B2GP-PLYP-D3(BJ), Zr(NMe2)⁻ is a mixture of spins (⟨S²⟩ is 2.20, against 2.00 for a pure triplet), which makes B2GP-PLYP-D3(BJ) less sure.", "In the reference determinant of B2GP-PLYP-D3(BJ), Zr(NMe2)(OH)⁻ at the neutral's structure is a mixture of spins (⟨S²⟩ is 1.03, against 0.75 for a pure doublet), which makes B2GP-PLYP-D3(BJ) less sure."]}, "run_times": ["search over shapes, conformers and spins, with the learned potential OrbMol-v2 (12 atoms): 60 s on 4 vCPUs (AMD EPYC).", "ωB97X-D3(BJ) relaxations of a neutral species, with its vibrations, and its single points in four functionals and with spin–orbit coupling, and its ions at that structure, its Hartree–Fock orbitals and its dipole in small fields, in PySCF (12 atoms): 1,527 s on 8 vCPUs (Intel Xeon).", "CCSD(T) in a quadruple-zeta basis, in PySCF, 6 runs (12 atoms): 1,026 to 2,393 s each on 16 vCPUs (AMD EPYC).", "search over the ions' shapes, conformers and spins, with the learned potential OrbMol-v2, 4 runs (3 to 12 atoms): 28 to 84 s each on 4 vCPUs (AMD EPYC).", "ωB97X-D3(BJ) relaxations of a cation, with its vibrations, and its single points in four functionals and with spin–orbit coupling, in PySCF (12 atoms): 882 s on 8 vCPUs (Intel Xeon).", "ωB97X-D3(BJ) relaxations of an anion, with its vibrations, and its single points in four functionals and with spin–orbit coupling, in PySCF (12 atoms): 1,330 s on 8 vCPUs (AMD EPYC).", "ωB97X-D3(BJ) relaxations of a neutral species, with its vibrations, and its single points in four functionals and with spin–orbit coupling, and its ions at that structure, its Hartree–Fock orbitals and its dipole in small fields, in PySCF, 4 runs (2 to 10 atoms): 21 to 2,274 s each on 4 vCPUs (AMD EPYC).", "CCSD(T) in a quadruple-zeta basis, in PySCF, 9 runs (2 to 9 atoms): 8 to 316 s each on 4 vCPUs (AMD EPYC, Intel Xeon).", "ωB97X-D3(BJ) relaxations of a cation, with its vibrations, and its single points in four functionals and with spin–orbit coupling, in PySCF, 4 runs (2 to 10 atoms): 16 to 1,195 s each on 4 vCPUs (AMD EPYC, Intel Xeon).", "ωB97X-D3(BJ) relaxations of an anion, with its vibrations, and its single points in four functionals and with spin–orbit coupling, in PySCF, 4 runs (2 to 10 atoms): 16 to 1,957 s each on 4 vCPUs (AMD EPYC).", "CCSD(T) in a quadruple-zeta basis, in PySCF, 6 runs (10 atoms): 379 to 1,336 s each on 8 vCPUs (AMD EPYC, Intel Xeon).", "a repeat of two charges' ωB97M-V single points, for the orbital between them, in PySCF, 2 runs (12 atoms): 179 to 198 s each on 8 vCPUs (AMD EPYC)."]}